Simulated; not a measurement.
{"formula": "Ba2InGaO5", "space_group": "Imma", "property": "Seebeck coefficient against doping and temperature", "of": {"carriers": "holes"}, "method": {"name": "Boltzmann equation at a constant relaxation time, on HSE06's bands with spin–orbit coupling, as our own script fitted them to its levels and r²SCAN's", "program": "The DFT code and BoltzTraP2 26.3.1"}, "notes": ["BoltzTraP2 interpolated the bands from 167 k-points that symmetry leaves distinct, and misses further points near the edges by about 1 meV.", "Each mass is that of one parabolic band with as many holes and the same conductivity or Seebeck coefficient.", "While one sign of carrier conducts, the coefficient depends on how the relaxation time changes with energy, and not on its length. The second set of values has scattering in proportion to the density of states, which in doped crystals missed measurements by more, nearly always falling short, and sometimes had the wrong sign.", "The highest power factor is sought among the dopings of 10¹⁷ to 10²¹ per cm³ that give the coefficient the carriers' own sign, and leave the Fermi level within 0.5 eV of the gap.", "Doping only moves the Fermi level in the static crystal's bands, which is crude at 10²¹ per cm³. Phonon drag and polarons are left out, and whether the crystal can be so doped or so heated isn't calculated.", "The remaining notes are on the crystal's structure and ground state.", "The gap of an oxide of Zn, Cd, In or tetravalent Sn in r²SCAN is often half the real one."], "caution": "Some of these results are doubtful; see the notes after them.", "values": {"net_doping_per_cm3": [1e+18, 1e+19, 1e+20, 1e+21], "seebeck_coefficient_microvolt_per_K": {"300 K": [526, 328, 133, 16], "600 K": [586, 388, 191, 32], "900 K": [621, 423, 225, 49]}, "seebeck_coefficient_with_scattering_by_density_of_states_microvolt_per_K": {"300 K": [519, 321, 127, 3], "600 K": [577, 378, 181, 9], "900 K": [607, 409, 210, 17]}, "seebeck_coefficient_by_axis_microvolt_per_K": {"a": {"300 K": [527, 329, 134, 20], "600 K": [589, 391, 194, 39], "900 K": [626, 428, 231, 57]}, "b": {"300 K": [573, 377, 186, 97], "600 K": [732, 538, 351, 205], "900 K": [928, 741, 542, 317]}, "c": {"300 K": [525, 326, 131, 8], "600 K": [582, 384, 186, 20], "900 K": [614, 415, 217, 34]}}, "conductivity_over_relaxation_time_1e18_per_ohm_m_s": {"300 K": [0.042, 0.42, 4.1, 31], "600 K": [0.04, 0.4, 3.9, 30], "900 K": [0.038, 0.37, 3.7, 28]}, "conductivity_over_relaxation_time_by_axis_1e18_per_ohm_m_s": {"a": {"300 K": [0.071, 0.71, 7.0, 60], "600 K": [0.069, 0.69, 6.8, 58], "900 K": [0.067, 0.66, 6.6, 55]}, "b": {"300 K": [1.7e-06, 1.8e-05, 0.00021, 0.024], "600 K": [3.3e-06, 3.3e-05, 0.0004, 0.036], "900 K": [9.1e-06, 9.3e-05, 0.0011, 0.066]}, "c": {"300 K": [0.053, 0.53, 5.2, 32], "600 K": [0.05, 0.5, 4.8, 31], "900 K": [0.046, 0.46, 4.5, 29]}}, "fermi_level_below_the_valence_band_top_eV": {"300 K": [-0.11, -0.04, 0.04, 0.35], "600 K": [-0.25, -0.13, 0.01, 0.35], "900 K": [-0.41, -0.23, -0.03, 0.33]}, "conductivity_mass_in_electron_masses": {"300 K": [0.68, 0.68, 0.69, 0.92], "600 K": [0.71, 0.71, 0.73, 0.95], "900 K": [0.75, 0.75, 0.77, 1.0]}, "seebeck_mass_in_electron_masses": {"300 K": [1.3, 1.3, 1.1, 0.53], "600 K": [1.0, 1.0, 0.95, 0.54], "900 K": [0.9, 0.89, 0.86, 0.55]}, "highest_power_factor_over_relaxation_time_1e10_W_per_m_K2_s": {"300 K": 7.5, "600 K": 14, "900 K": 20}, "doping_at_that_power_factor_per_cm3": {"300 K": 6e+19, "600 K": 1e+20, "900 K": 2e+20}, "seebeck_coefficient_at_that_power_factor_microvolt_per_K": {"300 K": 170, "600 K": 172, "900 K": 174}, "gap_of_these_bands_eV": 2.91}, "structure": {"cell": {"a": 5.939, "b": 15.535, "c": 6.136}, "sites": [["Ba", "8h", 0, 0.1191, 0.5057], ["In", "4a", 0, 0, 0], ["Ga", "4e", 0, 0.25, 0.0651], ["O", "4c", 0.25, 0.25, 0.25], ["O", "8g", 0.25, 0.0113, 0.25], ["O", "8h", 0, 0.1459, 0.9296]], "relaxed_in": "r²SCAN", "starting_structure": "a calculated one from the Materials Project"}, "ground_state": {"method": "r²SCAN", "program": "dft", "energy_above_hull_meV_per_atom": 0, "magnetic_order": "none"}, "notes_on_the_results": {"notes": ["The bands are r²SCAN's, corrected by a fit to HSE06's own levels at 36 k-points. Near the edges the fit misses a point that is left out of it by about 1 meV, on average.", "The bands have a gap of 2.91 eV, against a gap of 2.11 eV in r²SCAN with spin–orbit coupling.", "Within 0.3 eV of their top, the valence bands have maxima at the zone-boundary point k = (0, 1, 0) (one valley). Here k is in the reciprocal axes of the conventional cell. Valleys with a barrier of under 15 meV between them count as one.", "The values without an axis are for grains of all orientations side by side. It can conduct under 5% as well along b as it does at best, so the coefficient there is of little use.", "The remaining notes are on the crystal's structure and ground state.", "The crystal's relaxation began in space group Ima2 with 18 atoms in the primitive cell, and ended within 0.03 Å of the higher symmetry of space group Imma."], "on_the_method": {"known_error": "In our only tests with gaps over 1 eV in r²SCAN, on three oxides and TiCoSb, whose gaps reach 2.2 eV, it fell short of all 14 measured coefficients, typically by a third."}}, "run_times": {"this_property": ["r²SCAN+SOC single point with band energies, 6 runs (18 atoms, 32 k-points): from 23 s (bands at 6 k-points) to 92 s (bands at 72 k-points) on 16 vCPUs (AMD EPYC), summing to 4.8 min.", "Gaussian-process model of a hybrid's correction to the bands, 3 runs: 1 to 2 s each on 4 vCPUs (AMD EPYC), summing to 5 s.", "HSE06+SOC single point with band energies, 3 runs (18 atoms, 16 k-points, light settings): from 5.0 min (bands at 9 k-points) to 6.6 min (bands at 12 k-points) on 16 vCPUs (AMD EPYC), summing to 18 min.", "BoltzTraP2, band interpolation and Boltzmann transport (18 atoms, 7 bands, 167 irreducible k-points): 4 s on 4 vCPUs (AMD EPYC).", "BoltzTraP2, band interpolation and search for valleys (18 atoms, 7 bands, 167 irreducible k-points): 3 s on 4 vCPUs (AMD EPYC).", "Together these used 6.0 vCPU-hours."]}}